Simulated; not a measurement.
{"formula": "TlAgTe", "space_group": "Pnma", "property": "band gap under pressure", "method": {"name": "r²SCAN+rVV10, from cells of slightly less and more volume with the shape and atoms relaxed, at 0 K", "program": "dft", "known_error": "In our tests of r²SCAN on nine mostly stiff crystals without moments, the gap's dE/d ln V was on average 1.0 eV from the measured one and its dE/dP 7 meV per GPa, though a soft crystal's error per GPa can be many times that."}, "notes": ["The slopes leave out spin–orbit coupling, which can change them.", "The remaining notes are on the crystal's structure and ground state.", "r²SCAN+rVV10 puts Cu's and Ag's filled d levels too high, so such a compound's gap is typically 0.6 to 1.1 eV too narrow, and can close.", "With spin–orbit coupling a gap in r²SCAN+rVV10 is usually too narrow, so it needn't be nearer the real one than the gap without."], "caution": "Some of these results are doubtful; see the notes after them.", "structure": {"cell": {"a": 8.696, "b": 4.885, "c": 7.823}, "sites": [["Tl", "4c", 0.0144, 0.25, 0.1761], ["Ag", "4c", 0.335, 0.25, 0.916], ["Te", "4c", 0.1842, 0.25, 0.6013]], "relaxed_in": "r²SCAN+rVV10", "starting_structure": "a measured one from the Crystallography Open Database"}, "values": {"gap_slope_with_pressure_meV_per_GPa": -8.1, "gap_slope_with_log_volume_eV": 0.36, "least_direct_gap_slope_with_log_volume_eV": 0.92, "hydrostatic_bulk_modulus_GPa": 43.9}, "ground_state": {"method": "r²SCAN+rVV10", "program": "dft", "energy_above_hull_meV_per_atom": 0, "band_gap_eV": 0.84, "band_gap_with_spin_orbit_eV": 0.59, "magnetic_order": "none"}, "notes_on_the_results": {"notes": ["With 2% less and more volume (steps of 0.02 in ln V), and the shape and atoms relaxed, the pressure changes by +0.92 and −0.83 GPa, which is a bulk modulus of 43.9 GPa. Each 1% of volume changes a by 0.43%, b by 0.21% and c by 0.36%.", "The r²SCAN+rVV10 gap changes by −5 meV when squeezed and by +9 meV when stretched, so dE/d ln V is 0.36 eV and dE/dP is −8.1 meV per GPa. The two sides differ, so that slope is rough.", "The least direct gap changes by −21 meV when squeezed and by +15 meV when stretched, so its dE/d ln V is 0.92 eV and its dE/dP is −21.0 meV per GPa.", "A slope of under 1 eV in the volume is within the method's error, so even its sign is unsure."]}, "run_times": {"this_property": ["r²SCAN+rVV10 relaxation in a fixed cell, 8 runs (12 atoms, 128 k-points): from 10 s (3 steps) to 24 s (4 steps) on 16 vCPUs (AMD EPYC), summing to 1.9 min.", "r²SCAN+rVV10 single point with band energies, 3 runs (12 atoms, 72 k-points, bands at 42 k-points): 10 to 12 s each on 16 vCPUs (AMD EPYC), summing to 32 s.", "Together these used 40 vCPU-minutes."]}}